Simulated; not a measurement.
{"step": "SiClI2* → SiI2* + Cl*", "face": "HfSi(210)", "about": "Part of a network of reactions for the thermal atomic layer deposition of HfSi on itself. The slab was cut from the crystal at rev-vdW-DF2's lattice (a = 6.878, b = 3.778, c = 5.234 Å), and is 6.0 Å thick, with its lowest 42% of atoms held and Si outermost. In rev-vdW-DF2 it had the lowest surface energy of 39 endings of 9 low-index faces that aren't polar, each in its smallest cell, at chemical potentials midway between those of the film's equilibria with its two neighbouring solids. In rev-vdW-DF2's tests of this slab with Cl, CO and an adatom, a finer k-mesh than the energies' moved an energy of adsorption by up to 0.004 eV (0.2%), a wider cell (where the site was the same) by 0.009 eV (0.5%), and more held layers by 0.07 eV (4.1%), where the percentages are of those energies' mean size.", "method": "Plane-wave PAW DFT in our DFT code. rev-vdW-DF2 made the structures and vibrations, from starts that learned potentials proposed, and r²SCAN+rVV10, optB88-vdW and RPBE are single points on those structures. optB88-vdW is close kin to rev-vdW-DF2, so their agreement shows little, and RPBE has no dispersion, so it binds large fragments too weakly. A star marks what is adsorbed. Each fragment is alone in its cell on a clean face, where a film that grows is crowded and rough. Energies are electronic, with no zero-point energy unless they say so. The slab is Hf24Si24, with its lowest 20 atoms held, in a cell of 1.07 nm² by 22.5 Å, with a dipole correction. Its k-mesh is 2×2 shifted for structures and 3×3 for energies, which are extrapolated from a Gaussian smearing of 0.2 eV. Each energy had a search for lower electronic states. rev-vdW-DF2's also tested for a magnet, and the other methods have spin only where it found one. Wavenumbers are with the slab held still, so by the reduced mass the stretch of a bond to one of its atoms is too low, by up to about half where that atom is much the lighter. Reactants and products are each at their lowest found, and apart, from runs that aren't among those timed here. Atoms count as bonded within 1.22 times the sum of their covalent radii plus 0.1 Å, and hollows of different stacking aren't told apart.", "search": "The learned potential PET-MAD began 18 scans and 40 guesses with the bonds half made, and refined the lowest, which it also tried at 24 other places. Another learned potential climbed from 32 copies of the lowest tops. DFT tried 1 of the lowest paths, and a lower one may exist. Moves between sites and conformers are taken to be faster than the step. One calculator jumped between all these structures, which is the likely cause of any warning on its trajectory's energy.", "known_errors": ["Against 15 barriers of small molecules on Ru, Rh, Ir and NiAl, derived from measurements (three are those of functionals that match molecular beams, one of them RPBE), the mean absolute error was 0.41 eV (46% of the mean size) in rev-vdW-DF2, 0.50 (55%) in r²SCAN+rVV10, 0.35 (39%) in optB88-vdW and 0.16 (18%) in RPBE. On average rev-vdW-DF2 put the 7 from the gas 0.56 eV (77%) too low, the 5 splittings on the surface 0.29 eV (31%) too low and the 3 recombinations 0.28 eV (22%) too high. In rev-vdW-DF2, 29 differences between them of over 0.2 eV (0.87 on average) were 58% off, and 86% had the right sign. So rev-vdW-DF2 missed our pass mark (0.2 eV and 25%, with differences under 50% off and 85% right in sign). RPBE met it. Trends between faces are barely tested. No measured case had a halogen, a precursor or a large ligand, or was on Mo or a silicide.", "A random 162 steps were searched again on PET-MAD alone, about three times as hard and from another seed. In rev-vdW-DF2 its top was over 0.1 eV lower (about 14% of a typical barrier) in 24, and that much higher in 11. Only 10 of the lower ones were converged saddles that lead to the products, and those were at most 0.5 eV lower.", "As a test of the program alone, VASP made r²SCAN+rVV10 single points on the same structures for 1099 steps of smaller fragments without spin. Its barriers differed from our DFT code's by a mean 0.004 eV (0.6% of their mean size), and by at most 0.03."], "outcome": "On the lowest proposed path DFT couldn't converge this step's saddle, so the barrier is only an estimate, which may be too high or too low. The top is no stationary point: DFT relaxed it with its reacting coordinates held where PET-MAD's path was highest, and with springs on any other bond within the adsorbate that was about to part. ", "reaction_energy_eV": {"rev-vdW-DF2": -0.45, "r²SCAN+rVV10": -0.47, "optB88-vdW": -0.47, "RPBE": -0.47, "range": "0.02 eV, 4% of their mean size (0.02 eV without RPBE)", "signs": "agree"}, "in_rev-vdW-DF2": {"apart": {"SiClI2*": "Si to 1 Hf; I to 1 Hf (×2)", "Cl*": "Cl to 1 Hf", "SiI2*": "I to 1 Hf (×2); Si to 2 Hf and 1 Si"}, "at_the_top": {"bonds_to_the_slab_Å": {"Cl1–Hf(s)": [2.5], "Si2–Hf(s)": [2.59], "I3–Hf(s)": [2.99]}, "own_bonds_Å": {"Si2–I3": 2.66, "Si2–I4": 2.52}, "bader_charge_e": -0.88, "bader_charges_e": {"Cl1": -0.63, "Si2": 0.6, "I3": -0.42, "I4": -0.42}, "work_function_eV": {"clean": 4.4, "with_it": 4.84}, "d_band_centre_of_the_bonded_atoms_when_clean_eV": 1.4, "largest_move_of_a_slab_atom_Å": 0.25, "wavenumbers_cm-1": "98i 19 22 39 58 79 95 101 122 242 254 354", "structure_Å": "Cl1 0.00 0.00 2.25; Si2 0.41 2.63 1.67; I3 -1.97 3.34 2.60; I4 2.04 3.22 3.50; Hf(s) 0.13 -0.50 -0.19; Hf(s) 0.77 2.74 -0.89; Hf(s) -2.24 4.10 -0.28"}}, "run_times": ["a search for a fragment's poses with the learned potential PET-MAD (52 atoms): 206 s on 16 vCPUs (AMD EPYC).", "a search for a step's saddles with the learned potential PET-MAD (52 atoms): 717 s on 16 vCPUs (Intel Xeon).", "rev-vdW-DF2 search for a saddle and its ends in our DFT code, with the learned potential PET-MAD choosing the steps (52 atoms): 754 s on 16 vCPUs (Intel Xeon).", "rev-vdW-DF2 relaxation of a slab in our DFT code (48 atoms): 69 s on 16 vCPUs (Intel Xeon).", "rev-vdW-DF2 single point on a slab in our DFT code, with a search for lower electronic states, 3 runs (48 to 52 atoms): 25 to 248 s each on 16 vCPUs (AMD EPYC, Intel Xeon).", "r²SCAN+rVV10 single point on a slab in our DFT code, with a search for lower electronic states, 2 runs (48 to 52 atoms): 90 to 115 s each on 16 vCPUs (AMD EPYC, Intel Xeon).", "optB88-vdW single point on a slab in our DFT code, with a search for lower electronic states, 2 runs (48 to 52 atoms): 43 to 50 s each on 16 vCPUs (AMD EPYC, Intel Xeon).", "RPBE single point on a slab in our DFT code, with a search for lower electronic states, 2 runs (48 to 52 atoms): 24 to 58 s each on 16 vCPUs (AMD EPYC, Intel Xeon).", "searches for saddles and their ends with a learned potential, and not DFT (52 atoms): 12 s on one shared H100.", "rev-vdW-DF2 force constants of an adsorbate by finite differences in our DFT code (52 atoms): 201 s on 16 vCPUs (AMD EPYC)."]}